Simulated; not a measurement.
{"material": "amorphous Mg₀.₈Si₀.₂O₁.₂ on monolayer MoSe₂", "family": "amorphous insulators on monolayer channels", "design": {"channel": "MoSe2", "host": "Mg", "guest": "Si", "share": 0.2, "nitrogen": 0}, "what": "one cell of amorphous Mg₀.₈Si₀.₂O₁.₂", "formula": "Mg48O72Si12", "method": "Quenched from the melt with the learned potential PET-MAD, which also gave the vibrations, and relaxed with its cell in r²SCAN (our DFT code). The gap with vibrations is from one snapshot, so its difference from the gap at rest is noisy. A gap is at Γ. It passes over one filled level for every 20 anions, and up to as many empty ones that are spread over fewer than ten atoms. The optical permittivity is from r²SCAN in VASP.", "check_against_measurements": {"summary": "This method failed its check, against 20 barriers for holes by photoemission on MoS₂ and WS₂ of one or more layers. A change of insulator was 1.31 eV off (root mean square), where 0.5 was allowed and predicting no change gives 1.28. The values were 1.0 eV off, and the worst, one each of TiO₂ and ZnO, 2.5 eV. Three changes of channel on silica were 0.95 eV off, against 0.57. Six conduction edges by internal photoemission were from 0.4 eV too low to 1.4 eV too high. These figures are from before hydrogen was tethered to the anions in the melt. The channel's gap, which the barrier for electrons subtracts, is unchecked, as are the density, the permittivity and the bonds.", "properties": {}}, "caveats": ["By our own rule, a cell is partly crystallised if its cations' strongest Bragg peak is over half a perfect crystal's. Glassy ones have 0.15 to 0.4 of it, and some lie between.", "The hybrid's gaps of these glasses can miss those of real films by about 2 eV either way. Silica's is 9.9 eV against a measured 8.9 (Afanas'ev and Stesmans, 2000)."], "quench_ps": 14.4, "partly_crystallised": false, "density_g_cm3": 2.798, "optical_permittivity_zz": 2.656, "gap_ev": {"r2scan": 4.034, "hse06": 5.045, "dielectric_dependent_pbe0": 7.002, "dielectric_dependent_pbe0_with_vibrations": 6.574}, "cations": {"Mg": {"anions_around": 4.604, "median_bond_angstrom": 2.015}, "Si": {"anions_around": 4.0, "median_bond_angstrom": 1.628}}, "largest_force_left_ev_angstrom": 0.034, "structure_from_learned_potential": {"lattice_angstrom": [[11.698, 0.0, 0.0], [0.0, 11.698, 0.0], [0.0, 0.0, 11.698]], "sites_fractional": [["Si", 0.4942, 0.3296, 0.1636], ["O", 0.0009, 0.1324, 0.7907], ["Mg", 0.5084, 0.8229, 0.6413], ["Mg", 0.1146, 0.2549, 0.7825], ["O", 0.3463, 0.4395, 0.8796], ["O", 0.4803, 0.7578, 0.367], ["Mg", 0.6827, 0.1657, 0.2907], ["O", 0.2693, 0.7115, 0.8895], ["O", 0.3907, 0.0134, 0.317], ["O", 0.736, 0.0745, 0.142], ["Mg", 0.3034, 0.4644, 0.268], ["Mg", 0.3166, 0.2927, 0.5769], ["Mg", 0.248, 0.7258, 0.0578], ["O", 0.5363, 0.9627, 0.5456], ["O", 0.8737, 0.7479, 0.632], ["O", 0.3791, 0.3159, 0.0822], ["Mg", 0.6371, 0.6819, 0.3235], ["Mg", 0.4243, 0.0909, 0.1751], ["O", 0.3293, 0.3289, 0.3838], ["O", 0.6325, 0.1416, 0.4464], ["Si", 0.4088, 0.7266, 0.8537], ["Mg", 0.5119, 0.5042, 0.8825], ["Mg", 0.5814, 0.1481, 0.8135], ["O", 0.5655, 0.332, 0.8453], ["Si", 0.7946, 0.4529, 0.3309], ["Mg", 0.1462, 0.586, 0.8772], ["Mg", 0.5164, 0.9237, 0.3796], ["O", 0.2333, 0.1959, 0.6852], ["O", 0.5205, 0.2111, 0.2316], ["O", 0.0132, 0.0543, 0.0598], ["Mg", 0.6623, 0.7195, 0.9911], ["Mg", 0.8196, 0.5623, 0.8919], ["O", 0.9851, 0.8365, 0.4407], ["O", 0.4781, 0.9905, 0.0612], ["Mg", 0.1625, 0.3155, 0.406], ["O", 0.0201, 0.3836, 0.7132], ["O", 0.5883, 0.1683, 0.6568], ["O", 0.5581, 0.5735, 0.4643], ["O", 0.7244, 0.5415, 0.2507], ["Mg", 0.976, 0.8852, 0.6052], ["O", 0.1789, 0.1432, 0.4181], ["O", 0.85, 0.3927, 0.8966], ["O", 0.6057, 0.3594, 0.0876], ["O", 0.0953, 0.9033, 0.2521], ["O", 0.4775, 0.4435, 0.2427], ["Si", 0.7581, 0.7118, 0.7059], ["Mg", 0.0073, 0.8989, 0.1134], ["Mg", 0.837, 0.9007, 0.3627], ["O", 0.8736, 0.0685, 0.3293], ["O", 0.3527, 0.5762, 0.3937], ["Mg", 0.3372, 0.0244, 0.977], ["Mg", 0.5614, 0.3348, 0.6757], ["Mg", 0.3405, 0.5099, 0.7151], ["O", 0.9164, 0.4564, 0.2511], ["Mg", 0.2541, 0.9547, 0.2347], ["Mg", 0.6936, 0.3711, 0.9507], ["Mg", 0.3432, 0.1584, 0.3819], ["O", 0.7011, 0.0666, 0.8781], ["O", 0.2591, 0.5957, 0.1671], ["Si", 0.4454, 0.6574, 0.4595], ["O", 0.0158, 0.6848, 0.2788], ["Si", 0.0072, 0.3513, 0.2517], ["O", 0.4104, 0.8438, 0.7804], ["O", 0.8548, 0.208, 0.6324], ["O", 0.8676, 0.9773, 0.7047], ["Mg", 0.845, 0.6895, 0.2128], ["Mg", 0.7446, 0.2562, 0.5132], ["O", 0.1742, 0.5454, 0.718], ["O", 0.1785, 0.3939, 0.5501], ["O", 0.8571, 0.6744, 0.0321], ["Mg", 0.3204, 0.7082, 0.2817], ["Mg", 0.2311, 0.8584, 0.7711], ["O", 0.7873, 0.7389, 0.3671], ["Mg", 0.1833, 0.0796, 0.5709], ["Mg", 0.6077, 0.5305, 0.135], ["O", 0.7036, 0.382, 0.6167], ["O", 0.657, 0.9249, 0.2841], ["O", 0.749, 0.3219, 0.3457], ["O", 0.39, 0.7211, 0.568], ["O", 0.0997, 0.4973, 0.0114], ["O", 0.4295, 0.4101, 0.6089], ["Si", 0.9267, 0.0999, 0.6772], ["Mg", 0.9013, 0.1177, 0.1674], ["O", 0.2032, 0.7747, 0.3914], ["Mg", 0.1317, 0.1684, 0.0756], ["O", 0.6571, 0.5444, 0.9616], ["Mg", 0.0465, 0.0128, 0.8992], ["Mg", 0.9009, 0.6605, 0.4684], ["O", 0.265, 0.0836, 0.1214], ["Mg", 0.6251, 0.0342, 0.0126], ["Mg", 0.4547, 0.434, 0.4318], ["Si", 0.0938, 0.4676, 0.6285], ["O", 0.135, 0.4101, 0.2489], ["Mg", 0.242, 0.4042, 0.0101], ["O", 0.0148, 0.057, 0.5719], ["O", 0.113, 0.8004, 0.666], ["Mg", 0.8487, 0.3675, 0.7152], ["Mg", 0.242, 0.8098, 0.5504], ["O", 0.599, 0.6974, 0.158], ["Mg", 0.0156, 0.672, 0.6907], ["Mg", 0.6901, 0.5417, 0.5707], ["Mg", 0.4118, 0.2873, 0.9114], ["O", 0.9878, 0.653, 0.8551], ["O", 0.4853, 0.7318, 0.9668], ["O", 0.4219, 0.1288, 0.8657], ["O", 0.9872, 0.2712, 0.1383], ["Mg", 0.3196, 0.0682, 0.7476], ["Si", 0.9631, 0.7375, 0.9635], ["O", 0.6463, 0.7235, 0.6269], ["Mg", 0.4928, 0.8256, 0.1087], ["O", 0.4143, 0.1574, 0.5298], ["O", 0.6817, 0.881, 0.0498], ["O", 0.7799, 0.5736, 0.726], ["O", 0.0749, 0.7443, 0.0491], ["O", 0.8566, 0.8733, 0.1882], ["Mg", 0.7939, 0.9323, 0.8494], ["O", 0.4518, 0.6185, 0.7784], ["O", 0.2729, 0.9555, 0.6296], ["O", 0.0168, 0.5634, 0.5648], ["Mg", 0.0073, 0.1202, 0.4117], ["O", 0.3295, 0.8235, 0.1601], ["O", 0.8125, 0.5151, 0.4523], ["Mg", 0.0922, 0.5727, 0.1669], ["Si", 0.0754, 0.7975, 0.3405], ["Si", 0.5415, 0.1026, 0.5447], ["O", 0.9426, 0.8726, 0.9323], ["O", 0.0008, 0.2823, 0.369], ["Mg", 0.9962, 0.3646, 0.9809], ["Si", 0.732, 0.9326, 0.1681], ["O", 0.7425, 0.7703, 0.8318], ["O", 0.1425, 0.2769, 0.9484], ["O", 0.2115, 0.9877, 0.8723]]}, "structure_after_r2scan": {"lattice_angstrom": [[11.382, 0.146, 0.184], [0.146, 11.565, -0.04], [0.184, -0.04, 11.979]], "sites_fractional": [["Si", 0.5096, 0.3209, 0.1687], ["O", 0.0023, 0.1313, 0.787], ["Mg", 0.5079, 0.823, 0.636], ["Mg", 0.1151, 0.2565, 0.7833], ["O", 0.328, 0.4579, 0.9256], ["O", 0.4716, 0.7627, 0.3724], ["Mg", 0.6924, 0.1552, 0.3036], ["O", 0.2665, 0.7127, 0.8847], ["O", 0.3945, 0.0146, 0.3031], ["O", 0.7366, 0.0753, 0.1389], ["Mg", 0.3083, 0.4588, 0.272], ["Mg", 0.3192, 0.2964, 0.5747], ["Mg", 0.2544, 0.7167, 0.0517], ["O", 0.5448, 0.9611, 0.5412], ["O", 0.8685, 0.7492, 0.6373], ["O", 0.3919, 0.2959, 0.0951], ["Mg", 0.6333, 0.6797, 0.3208], ["Mg", 0.4158, 0.108, 0.1645], ["O", 0.3354, 0.3278, 0.3817], ["O", 0.6457, 0.1503, 0.4618], ["Si", 0.4105, 0.726, 0.8535], ["Mg", 0.4952, 0.5028, 0.8981], ["Mg", 0.5676, 0.1517, 0.8226], ["O", 0.5489, 0.3346, 0.8503], ["Si", 0.806, 0.458, 0.3304], ["Mg", 0.1764, 0.5533, 0.8748], ["Mg", 0.5125, 0.9277, 0.3791], ["O", 0.2372, 0.1977, 0.6828], ["O", 0.5294, 0.2059, 0.2441], ["O", 0.0075, 0.0512, 0.0554], ["Mg", 0.6606, 0.7173, 0.994], ["Mg", 0.8244, 0.5582, 0.8977], ["O", 0.9756, 0.8416, 0.4443], ["O", 0.4729, 0.9952, 0.0586], ["Mg", 0.1658, 0.3028, 0.4012], ["O", 0.0262, 0.3922, 0.7184], ["O", 0.5721, 0.1648, 0.668], ["O", 0.5596, 0.5723, 0.4511], ["O", 0.7365, 0.545, 0.2476], ["Mg", 0.9701, 0.8868, 0.6063], ["O", 0.188, 0.1329, 0.415], ["O", 0.8496, 0.3876, 0.8947], ["O", 0.6252, 0.3468, 0.0932], ["O", 0.0873, 0.9188, 0.2627], ["O", 0.4871, 0.4408, 0.2412], ["Si", 0.7543, 0.7035, 0.7114], ["Mg", 0.0133, 0.8992, 0.1189], ["Mg", 0.8239, 0.9063, 0.3642], ["O", 0.8659, 0.0741, 0.3274], ["O", 0.3475, 0.5753, 0.3881], ["Mg", 0.3304, 0.021, 0.9766], ["Mg", 0.5583, 0.3376, 0.6818], ["Mg", 0.3597, 0.5533, 0.6645], ["O", 0.9376, 0.4615, 0.2573], ["Mg", 0.2533, 0.9595, 0.2347], ["Mg", 0.6883, 0.3659, 0.9454], ["Mg", 0.3575, 0.158, 0.3778], ["O", 0.6945, 0.0676, 0.8792], ["O", 0.2553, 0.5846, 0.1653], ["Si", 0.4402, 0.6537, 0.4517], ["O", 0.0166, 0.6954, 0.2792], ["Si", 0.018, 0.3437, 0.2407], ["O", 0.416, 0.8404, 0.7773], ["O", 0.862, 0.2204, 0.6325], ["O", 0.8603, 0.9863, 0.6995], ["Mg", 0.8423, 0.6963, 0.214], ["Mg", 0.7586, 0.2685, 0.5108], ["O", 0.1928, 0.5396, 0.7072], ["O", 0.1723, 0.3865, 0.5395], ["O", 0.854, 0.6759, 0.0302], ["Mg", 0.3137, 0.7049, 0.2764], ["Mg", 0.2278, 0.8532, 0.7702], ["O", 0.7799, 0.7426, 0.3689], ["Mg", 0.1935, 0.0808, 0.5683], ["Mg", 0.6164, 0.5259, 0.1362], ["O", 0.7011, 0.3878, 0.6174], ["O", 0.6578, 0.9375, 0.288], ["O", 0.7558, 0.3288, 0.3468], ["O", 0.3849, 0.7022, 0.5705], ["O", 0.0853, 0.4994, 0.0182], ["O", 0.4358, 0.415, 0.5958], ["Si", 0.9291, 0.1056, 0.6746], ["Mg", 0.8983, 0.1215, 0.1661], ["O", 0.2012, 0.7814, 0.392], ["Mg", 0.1257, 0.1674, 0.0655], ["O", 0.6519, 0.5406, 0.9661], ["Mg", 0.0384, 0.0101, 0.897], ["Mg", 0.8989, 0.6684, 0.4733], ["O", 0.2541, 0.0814, 0.1195], ["Mg", 0.6263, 0.037, 0.0161], ["Mg", 0.4688, 0.4235, 0.4225], ["Si", 0.1002, 0.4686, 0.6265], ["O", 0.1554, 0.3814, 0.2247], ["Mg", 0.2312, 0.4159, 0.0574], ["O", 0.0188, 0.0578, 0.569], ["O", 0.1096, 0.8019, 0.6652], ["Mg", 0.8489, 0.3829, 0.7157], ["Mg", 0.2361, 0.8105, 0.5495], ["O", 0.5915, 0.6953, 0.1617], ["Mg", 0.0146, 0.6721, 0.6993], ["Mg", 0.6849, 0.5437, 0.5641], ["Mg", 0.3777, 0.2911, 0.9216], ["O", 0.9988, 0.6461, 0.8593], ["O", 0.4775, 0.733, 0.9692], ["O", 0.405, 0.1325, 0.8715], ["O", 0.9807, 0.2722, 0.1301], ["Mg", 0.3155, 0.066, 0.7519], ["Si", 0.9666, 0.7352, 0.962], ["O", 0.6427, 0.7067, 0.6303], ["Mg", 0.4882, 0.8308, 0.1091], ["O", 0.417, 0.1555, 0.5232], ["O", 0.6752, 0.8789, 0.0593], ["O", 0.791, 0.5677, 0.7348], ["O", 0.073, 0.7466, 0.053], ["O", 0.8569, 0.8722, 0.1894], ["Mg", 0.7891, 0.9311, 0.8398], ["O", 0.4549, 0.6118, 0.783], ["O", 0.2803, 0.951, 0.6298], ["O", 0.0208, 0.5687, 0.5695], ["Mg", 0.0136, 0.1054, 0.4032], ["O", 0.3197, 0.8192, 0.1587], ["O", 0.8174, 0.5198, 0.4505], ["Mg", 0.0794, 0.5867, 0.16], ["Si", 0.071, 0.807, 0.3438], ["Si", 0.5466, 0.1036, 0.5503], ["O", 0.9403, 0.868, 0.9207], ["O", 0.008, 0.2697, 0.3522], ["Mg", 0.994, 0.3651, 0.9792], ["Si", 0.7304, 0.9353, 0.169], ["O", 0.7297, 0.7699, 0.8307], ["O", 0.152, 0.2785, 0.9462], ["O", 0.2079, 0.9839, 0.871]]}, "run_times": ["r²SCAN and HSE06 on the channel in our DFT code, 2 runs (3 to 12 atoms): 10 to 58 s each on 16 vCPUs (AMD EPYC).", "melt, quench and vibrations of the glass with PET-MAD, 6 runs (132 atoms): 2,830 to 3,625 s each on 4 vCPUs (AMD EPYC).", "r²SCAN relaxation of the glass in our DFT code, 6 runs (132 atoms): 139 to 285 s each on 16 vCPUs (AMD EPYC, Intel Xeon).", "levels of the glass in our DFT code, once with HSE06 and twice with dielectric-dependent PBE0, 6 runs (132 atoms): 309 to 537 s each on 16 vCPUs (AMD EPYC, Intel Xeon).", "melt and quench of the film with PET-MAD, 16 runs (166 atoms): 2,121 to 3,254 s each on 4 vCPUs (AMD EPYC).", "relaxation of the sheet on the film with PET-MAD and D3, 16 runs (202 atoms): 334 to 892 s each on 4 vCPUs (AMD EPYC, Intel Xeon).", "r²SCAN+rVV10 relaxation of the stack in our DFT code, 16 runs (202 atoms): 70 to 158 s each on 16 vCPUs (AMD EPYC, Intel Xeon)."]}